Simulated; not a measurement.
{"formula": "Ba2SiP2", "space_group": "P2_1/c", "property": "surface energy and band edges", "of": {"face": "(0 0 1)", "termination": "Si, with Ba at 0.46 Å beneath it as cut"}, "method": {"name": "r²SCAN+rVV10 on a slab, with HSE06 for the band edges that are marked so", "program": "dft", "known_error": "In our tests on ten faces, ionisation energies were on average 0.4 eV off in HSE06 and 0.8 in r²SCAN, and up to 1.1 and 1.7 too low (MgO), and seven faces' affinities 0.3 and 0.4 eV off on average, and up to 0.9 and 1.2; the surface energy is untested."}, "notes": ["The cut breaks 9.9 Ba–P (3.21 to 3.56 Å), 2.5 Si–P (2.21 Å) and 1.2 Si–Si (2.28 Å) bonds per nm², for the two new faces together.", "The slab is bare and stoichiometric. A learned potential (PET-OMat) chose its cut and starting positions, from which r²SCAN+rVV10 relaxed it, with its middle held. A reconstruction may have been missed."], "caution": "Some of these results are doubtful; see the notes after them.", "values": {"surface_energy_J_per_m2": 0.77, "ionisation_energy_eV": 2.97, "electron_affinity_eV": 2.44, "ionisation_energy_hse06_eV": 3.04, "electron_affinity_hse06_eV": 2.24, "gap_at_face_eV": 0.53, "tensile_surface_stress_averaged_over_directions_N_per_m": 0.4, "outer_atoms_move_out_from_slab_middle_A": {"Si": -0.4}}, "structure": {"cell": {"a": 8.529, "b": 9.501, "c": 7.42, "beta": 106.34}, "sites": [["Ba", "4e", 0.0087, 0.1464, 0.265], ["Ba", "4e", 0.4846, 0.6637, 0.1008], ["Si", "4e", 0.3619, 0.0127, 0.9641], ["P", "4e", 0.2418, 0.5917, 0.6557], ["P", "4e", 0.2467, 0.0941, 0.6794]], "relaxed_in": "r²SCAN+rVV10", "starting_structure": "a guess, made by putting other elements into another crystal's structure, and relaxing or resizing it with learned potentials", "slab": {"atoms": 60, "thickness_A": 21.4, "surface_cell": {"a": 8.53, "b": 9.5, "gamma": 90.0}}}, "ground_state": {"method": "r²SCAN+rVV10", "program": "dft", "energy_above_hull_meV_per_atom": 0, "magnetic_order": "none"}, "notes_on_the_results": {"notes": ["Relaxing forms new Si–P bonds of 2.24 Å in place of severed ones.", "It moves Si atoms by up to 1.4 Å, so the values are of a face that has rearranged, and may no longer end as it was cut.", "The remaining notes are on the crystal's structure and ground state.", "At its size, the gap in r²SCAN+rVV10 is typically 20 to 40% too narrow, by our tests, and can be under half the real one."]}, "run_times": {"this_property": ["The learned potential PET-OMat, first guess at the structure, which DFT may not use (20 atoms): 11 s on 4 vCPUs (AMD EPYC).", "The learned potential PET-OMat, screening and relaxations of candidate slabs, 4 runs (at most 128 atoms): from 64 s (1 face) to 7.9 min (14 faces) on 16 vCPUs (AMD EPYC), summing to 12 min.", "r²SCAN+rVV10 relaxation in a fixed cell, 6 runs (cell with vacuum): from 23 s (40 atoms, 9 k-points, 5 steps) to 63 s (40 atoms, 9 k-points, 6 steps) on 16 vCPUs, summing to 4.2 min.", "r²SCAN+rVV10 single point, 12 runs: from 7 s (20 atoms, 4×4×4 k-mesh) to 43 s (60 atoms, 16 k-points, cell with vacuum) on 16 vCPUs, summing to 4.3 min.", "r²SCAN+rVV10 single point with band energies, 4 runs: from 7 s (20 atoms, 36 k-points, bands at 1 k-point) to 91 s (60 atoms, 16 k-points, bands at 20 k-points, cell with vacuum) on 16 vCPUs (AMD EPYC), summing to 4.0 min.", "HSE06 single point with band energies (20 atoms, 36 k-points, bands at 4 k-points): 23 s on 32 vCPUs (AMD EPYC).", "HSE06 single point, 3 runs (40 atoms, cell with vacuum): from 61 s (4 k-points) to 75 s (6 k-points) on 16 vCPUs, summing to 3.4 min.", "Together these used 7.6 vCPU-hours.", "These runs were for 3 cuts of its faces together."]}}